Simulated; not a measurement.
{"formula": "PtCu3Au4", "space_group": "C2/m", "property": "orbital make-up of the electronic states", "method": {"name": "r²SCAN, with Löwdin's projections of the states", "program": "our DFT code", "known_error": "In our tests on 61 crystals, our DFT code and VASP agreed within 0.05 eV on a centre and 1 point on a share nine times in ten, but another choice of orbitals often changes a share by 10 to 60% of itself, and typically moves a centre by 0.1 eV, or by 0.3 for an early metal's d and 0.7 for a metal's p."}, "notes": ["Our DFT code projects the states on free atoms' orbitals, made orthogonal by Löwdin's method, and our own script averages over energy, so counts and shares are approximate.", "A shell's centre is the mean energy of the middle 80% of its filled states, over all its element's atoms, and its marks are the means around their 10% and 90% points. Its count includes its share of the bonds, so a formally empty shell has one too.", "Energies are from the Fermi level, and states are counted down to −12 eV. A shell may have gaps between its marks, so its centre is a mean and needn't be a level. Weight in a distant band can pull a mark far out, and the centre too.", "Densities of states are of both spins, and are converged to about 5%, except beside narrow peaks and in dips. Those at the Fermi level are averaged over about 0.1 eV, so beside a steep edge they take in its tail.", "These states are calculated without spin–orbit coupling, which would split Au 5d and Pt 5d."], "caution": "Some of these results are doubtful; see the notes after them.", "structure": {"cell": {"a": 18.276, "b": 2.865, "c": 4.813, "beta": 105.01}, "sites": [["Pt", "2a", 0, 0, 0], ["Cu", "2d", 0, 0.5, 0.5], ["Cu", "4i", 0.2503, 0, 0.2521], ["Au", "4i", 0.1284, 0, 0.4725], ["Au", "4i", 0.3691, 0, 0.0277]], "relaxed_in": "r²SCAN", "starting_structure": "a calculated one from the Alexandria database"}, "values": {"filled_shells": {"Pt 5d": {"electrons_per_atom": 9.2, "centre_eV": -2.57, "lower_mark_eV": -5.5, "upper_mark_eV": -0.8}, "Cu 3d": {"electrons_per_atom": 9.8, "centre_eV": -2.36, "lower_mark_eV": -4.0, "upper_mark_eV": -1.5}, "Au 5d": {"electrons_per_atom": 9.7, "centre_eV": -4.68, "lower_mark_eV": -6.6, "upper_mark_eV": -2.0}}, "states_at_the_fermi_level_per_eV_per_atom": 0.3, "mean_states_per_eV_per_atom_in_ranges_from_the_fermi_level": {"−1.5 to 0 eV": 0.72, "−0.3 to 0 eV": 0.33, "0 to 0.3 eV": 0.28, "0 to 1.5 eV": 0.27}, "shares_at_the_fermi_level_percent": {"Au 5d": 16, "Pt 5d": 15, "Cu 3d": 13, "the rest": 56}, "states_at_the_fermi_level_per_eV_per_atom_of_its_element": {"Pt 5d": 0.35, "Cu 3d": 0.11, "Au 5d": 0.097}}, "ground_state": {"method": "r²SCAN", "program": "our DFT code", "energy_above_hull_meV_per_atom": 98, "magnetic_order": "none"}, "notes_on_the_results": {"notes": ["Within 1.5 eV of the Fermi level the density of states, per eV and atom and averaged over about 0.1 eV, is highest (1.65) at the lower end of that range. Within 1.5 eV of the Fermi level it is lowest (0.26) at +1.40 eV.", "The rest of the states lies in shells that aren't named, such as most elements' outer s, or in no orbital, as between the atoms. At the Fermi level it is so large that the named shells are a poor description. Most metals' empty p shells aren't projected on, so their neighbours' counts and shares take in part of that weight."]}, "run_times": {"this_property": ["Our DFT code, r²SCAN single point with density of states (8 atoms, 1,352 k-points, 7,406-point k-mesh for the density of states): 4.4 min on 16 vCPUs (Intel Xeon)."]}}